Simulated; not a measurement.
{"step": "HCOOH* → HCO* + OH*", "covered_by": "(EtCp)*, 2 in the cell, or 1.3 a nm²", "abbreviations": {"EtCp": "ethylcyclopentadienyl, C7H9"}, "face": "Ru(0001)", "about": "Part of a network of reactions for the thermal atomic layer deposition of Ru on itself. The slab was cut from the crystal at rev-vdW-DF2's lattice (a = 2.711, c = 4.276 Å), and is 6.4 Å thick, with its lowest 50% of atoms held. In rev-vdW-DF2's tests of this slab with Cl, CO and an adatom, a finer k-mesh than the energies' moved an energy of adsorption by up to 0.01 eV (0.5%), a wider cell (where the site was the same) by 0.01 eV (0.6%), and more held layers by 0.07 eV (3.3%), where the percentages are of those energies' mean size.", "method": "Plane-wave PAW DFT in our DFT code. rev-vdW-DF2 made the structures and vibrations, from starts that learned potentials proposed, and r²SCAN+rVV10, optB88-vdW and RPBE are single points on those structures. optB88-vdW is close kin to rev-vdW-DF2, so their agreement shows little. RPBE has no dispersion, so it binds large fragments too weakly, to the slab and to each other. A star marks what is adsorbed. Energies are electronic, with no zero-point energy unless they say so. PET-MAD ran with D3 dispersion. The slab is Ru100, with its lowest 50 atoms held, in a cell of 1.59 nm² by 25 Å, with a dipole correction. Its k-mesh is 2×2 shifted for structures and 3×3 shifted for energies, which are extrapolated from a Gaussian smearing of 0.2 eV. Each energy had a search for lower electronic states. rev-vdW-DF2's also tested for a magnet, and the other methods have spin only where it found one. In a bond or a structure the slab's atoms are marked (s) and the layer's (l), and z is from the slab's highest atom under the layer alone. Atoms count as bonded within 1.22 times the sum of their covalent radii plus 0.1 Å, and hollows of different stacking aren't told apart. Wavenumbers are with the slab held still, so by the reduced mass the stretch of a bond to one of its atoms is too low, by up to about half where that atom is much the lighter. The layer is held still too, so the stretch of a heavy atom's bond to one of its light atoms can be several times too low. The layer's copies are spectators, and whatever the equation names is added to them. Every structure has that same count, which stay whole on the slab but are arranged anew, and its energy is taken against the layer alone, as its own search arranged it, which needn't be the lowest way. What is added can squeeze the spectators into the rest of a small cell, which can cost more than on a wide face at this coverage. Only a metal atom that is added, bare or in a complex, may bond to spectators, and not if one of its ligands is their like. Any other bond to one counts as another species, and so as another step. Whether such a layer would form, or last at a process's temperature, isn't tested here. Each reactant and product is at its lowest found, in a cell of its own with the whole layer.", "the_layer_alone_in_rev-vdW-DF2": {"copies_by_their_bonds": {"C to 1 Ru (×5)": 2}}, "search": "The learned potential PET-MAD began 18 scans and 40 guesses with the bonds half made, tried tops in 64 further arrangements of the spectators, and refined the lowest. DFT tried 3 of its lowest paths, and a lower one may exist. Moves between sites, of the spectators too, are taken to be faster than the step.", "known_errors": ["Against 15 barriers of small molecules on Ru, Rh, Ir and NiAl, derived from measurements (three are those of functionals that match molecular beams, one of them RPBE), the mean absolute error was 0.41 eV (46% of the mean size) in rev-vdW-DF2, 0.50 (55%) in r²SCAN+rVV10, 0.35 (39%) in optB88-vdW and 0.16 (18%) in RPBE. On average rev-vdW-DF2 put the 7 from the gas 0.56 eV (77%) too low, the 5 splittings on the surface 0.29 eV (31%) too low and the 3 recombinations 0.28 eV (22%) too high. In rev-vdW-DF2, 29 differences between them of over 0.2 eV (0.87 on average) were 58% off, and 86% had the right sign. So rev-vdW-DF2 missed our pass mark (0.2 eV and 25%, with differences under 50% off and 85% right in sign). RPBE met it. Trends between faces are barely tested. No measured case had a halogen, a precursor or a large ligand, or was on Mo or a silicide.", "That check is of clean faces. Among spectators only two values were checked, water's binding among O on Ru and CO's barrier to burning among O on Rh (with 0.44 of a layer, against the measured 0.5), and the mean absolute error was 0.18 eV (20% of the mean size) in rev-vdW-DF2, 0.33 (37%) in r²SCAN+rVV10, 0.18 (21%) in optB88-vdW and 0.27 (30%) in RPBE. These are too few for a pass.", "A lower arrangement may exist. A fragment that is no step's reactant has seldom had such a start.", "Of 161 random states and tops on covered faces, a search twice as long from another seed found one lower by over 0.1 eV for 29 (18%), by 1.12 eV at most, and only a higher one for 25. It found one for 1 of the 2 that had none.", "In 14 random cases with no spin in the narrower cells, VASP's r²SCAN+rVV10 gave the saddles' heights over their two ends within 0.008 eV of this program's on average (1.0% of their mean size), and 0.04 eV at worst."], "outcome": "The top is a saddle that was converged on DFT's forces, with a negative curvature along its mode. DFT relaxations from its two sides gave the structures before and after it. Those could stop at 0.05 eV/Å, so either may be a shelf and no true minimum.", "top_above_the_reactants_eV": {"covered": {"rev-vdW-DF2": 0.18, "r²SCAN+rVV10": 0.14, "optB88-vdW": 0.17, "RPBE": 0.48, "range": "0.34 eV, 140% of their mean size (0.04 eV without RPBE)"}, "clean": {"rev-vdW-DF2": 0.26, "r²SCAN+rVV10": 0.23, "optB88-vdW": 0.25, "RPBE": 0.57}}, "top_above_the_free_molecule_eV": {"covered": {"rev-vdW-DF2": -0.57, "r²SCAN+rVV10": -0.78, "optB88-vdW": -0.62, "RPBE": 0.47, "range": "1.25 eV, 205% of their mean size (0.21 eV without RPBE)", "signs": "differ, but only by RPBE's"}, "clean": {"rev-vdW-DF2": -0.58, "r²SCAN+rVV10": -0.79, "optB88-vdW": -0.61, "RPBE": 0.38}}, "top_above_the_products_eV": {"covered": {"rev-vdW-DF2": 0.82, "r²SCAN+rVV10": 0.94, "optB88-vdW": 0.8, "RPBE": 0.64, "range": "0.30 eV, 37% of their mean size (0.14 eV without RPBE)"}}, "reaction_energy_eV": {"covered": {"rev-vdW-DF2": -0.64, "r²SCAN+rVV10": -0.8, "optB88-vdW": -0.62, "RPBE": -0.16, "range": "0.64 eV, 115% of their mean size (0.18 eV without RPBE)", "signs": "agree"}}, "rise_of_the_top_from_the_clean_face_eV": {"rev-vdW-DF2": 0.01, "r²SCAN+rVV10": 0.01, "optB88-vdW": -0.02, "RPBE": 0.09, "range": "0.11 eV, of values near zero (0.03 eV without RPBE)", "signs": "too near zero to tell"}, "rates": {"about": "By transition-state theory, at kT/h over the highest in free energy of the top and the two sides, with no tunnelling, diffusion or count of equivalent paths. Where two fragments meet, a constant is per site, and is to be multiplied by both coverages. The adsorbate's atoms vibrate harmonically on a rigid slab, with imaginary modes and those under 50 cm⁻¹ raised to that, which understates the entropy of what is loosely bound. They leave out the layer's own vibrations and the entropy of its arrangements.", "°C": [200, 300, 400], "forward": {"rev-vdW-DF2_zero_point_change_to_the_top_eV": -0.04, "rev-vdW-DF2_prefactor_over_the_top_at_300_°C_per_s": "7.0e+11", "log10_rate_constant_per_s": {"rev-vdW-DF2": [10.4, 10.6, 10.9], "r²SCAN+rVV10": [10.8, 11.0, 11.2], "optB88-vdW": [10.4, 10.7, 10.9], "RPBE": [7.2, 8.0, 8.6], "range": [3.6, 3.0, 2.6], "range_without_RPBE": [0.4, 0.4, 0.3]}}, "backward": {"rev-vdW-DF2_zero_point_change_to_the_top_eV": 0.02, "rev-vdW-DF2_prefactor_over_the_top_at_300_°C_per_s": "2.4e+12", "log10_rate_constant_per_s": {"rev-vdW-DF2": [3.4, 5.0, 6.1], "r²SCAN+rVV10": [2.2, 4.0, 5.2], "optB88-vdW": [3.7, 5.2, 6.3], "RPBE": [5.4, 6.6, 7.5], "range": [3.2, 2.6, 2.3], "range_without_RPBE": [1.5, 1.2, 1.1]}}, "from_the_gas": {"about": "Of an ideal gas that is trapped at every collision, and then either leaves or takes this step, on 15 sites a nm². It assumes a free way to where the path begins, which may be a ready hole in the layer, so the real chance may be orders of magnitude lower.", "collisions_per_site_and_s_at_10_Pa": [12000.0, 11000.0, 10000.0], "log10_chance_per_collision_if_the_way_in_is_free": {"rev-vdW-DF2": [0.0, -0.1, -0.4], "r²SCAN+rVV10": [0.0, 0.0, 0.0], "optB88-vdW": [0.0, 0.0, -0.2], "RPBE": [-9.6, -8.7, -8.0], "range": [9.6, 8.7, 8.0], "range_without_RPBE": [0.0, 0.1, 0.4]}}}, "in_rev-vdW-DF2": {"apart": {"HCOOH*": "O to 1 Ru", "HCO*": "C to 1 Ru; O to 1 Ru", "OH*": "O to 2 Ru"}, "along_the_path": {"before": {"eV_against_the_top_on_the_structures_mesh": -0.14, "parting_C2–O4_Å": 1.52, "bonded": "O to 1 Ru (×2); C to 1 Ru"}, "top": {"eV_against_the_top_on_the_structures_mesh": 0.0, "parting_C2–O4_Å": 1.94, "bonded": "O to 1 Ru (×2); C to 1 Ru"}, "after": {"eV_against_the_top_on_the_structures_mesh": -0.7, "parting_C2–O4_Å": 3.35, "bonded": "O to 1 Ru; C to 1 Ru; O to 2 Ru"}}, "at_the_top": {"bonds_to_the_slab_Å": {"O1–Ru(s)": [2.11], "C2–Ru(s)": [2.08], "O4–Ru(s)": [2.09]}, "own_bonds_Å": {"O1–C2": 1.29, "C2–H3": 1.11, "O4–H5": 0.98}, "bader_charge_e": -0.8, "bader_charges_e": {"O1": -1.09, "C2": 0.69, "H3": 0.06, "O4": -0.98, "H5": 0.53}, "work_function_eV": {"the_layer_alone": 4.08, "with_it": 4.05}, "wavenumbers_cm-1": "276i 139 154 198 359 379 403 500 675 749 919 1179 1255 2891 3592", "to_the_nearest_spectators_Å": ["O4–H(l) 2.47", "H5–H(l) 2.77"], "structure_Å": "O1 0.00 0.00 1.95; C2 0.28 -1.25 1.85; H3 0.63 -1.75 2.78; O4 -1.50 -2.03 1.99; H5 -1.94 -1.26 2.39; Ru(s) -0.44 0.44 -0.07; Ru(s) 0.88 -1.92 -0.02; Ru(s) -1.83 -1.95 -0.07; H(l) -3.40 -3.53 2.47; H(l) -3.04 1.28 2.54"}}, "notes": ["Some of the clean face's values are from a cell of another width."], "doubts": ["The barrier to getting through the layer from the gas has no estimate here, and may be what limits this step.", "Some of these results are doubtful; see the notes after them."], "notes_on_the_results": {"doubts": ["In rev-vdW-DF2 2 of 4 starts of HCO* didn't stay as they were. The lowest of those became CO* + H*, 1.06 eV below the given state, which may be short-lived."]}, "run_times": ["a search for a fragment's layers with the learned potential PET-MAD (244 atoms): 4,527 s on 16 vCPUs (AMD EPYC).", "anneals by molecular dynamics, and relaxations with a learned potential, and not DFT (132 atoms): 118 s on one shared H100.", "relaxations with a learned potential, and not DFT (132 atoms): 2 s on one shared H100.", "rev-vdW-DF2 relaxation of a slab in our DFT code, 4 runs (132 atoms): 571 to 856 s each on 16 vCPUs (AMD EPYC).", "rev-vdW-DF2 single point on a slab in our DFT code, with a search for lower electronic states, 4 runs (132 to 137 atoms): 70 to 2,130 s each on 16 vCPUs (AMD EPYC, Intel Xeon).", "a search for a fragment's poses with the learned potential PET-MAD (105 atoms): 618 s on 16 vCPUs (AMD EPYC).", "a search for a step's saddles with the learned potential PET-MAD, 2 runs (105 to 137 atoms): 754 to 1,603 s each on 16 vCPUs (AMD EPYC).", "a search for a fragment's poses among spectators with the learned potential PET-MAD (137 atoms): 588 s on 16 vCPUs (AMD EPYC).", "rev-vdW-DF2 search for a saddle and its ends in our DFT code, with the learned potential PET-MAD choosing the steps (137 atoms): 2,390 s on 16 vCPUs (Intel Xeon).", "r²SCAN+rVV10 single point on a slab in our DFT code, with a search for lower electronic states, 2 runs (132 to 137 atoms): 407 to 1,544 s each on 16 vCPUs (AMD EPYC, Intel Xeon).", "optB88-vdW single point on a slab in our DFT code, with a search for lower electronic states, 2 runs (132 to 137 atoms): 152 to 393 s each on 16 vCPUs (Intel Xeon).", "RPBE single point on a slab in our DFT code, with a search for lower electronic states, 2 runs (132 to 137 atoms): 95 to 130 s each on 16 vCPUs (AMD EPYC, Intel Xeon).", "rev-vdW-DF2 force constants of an adsorbate by finite differences in our DFT code (137 atoms): 1,103 s on 16 vCPUs (AMD EPYC)."]}